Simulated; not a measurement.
{"formula": "Co2Ni5Pt2", "space_group": "C2/m", "property": "Bader charges", "method": {"name": "r²SCAN, with Bader's analysis of the density", "program": "our DFT code", "known_error": "In our tests on over 100 crystals, our DFT code's and VASP's mean charges of an element differed by 0.01 e in the median, and by about 0.3 e at most, in perchlorates, where our DFT code's match a calculation with all the electrons."}, "notes": ["Sites are numbered by element in the order of the structure's list, and are given only where an element's atoms differ by 0.05 e or more.", "A Bader charge is not an oxidation state: in a salt it's usually smaller, and in an alloy it also counts how the atoms share the space.", "Our own script averages the atoms' charges, and gives any maximum of the density on a bond between two like atoms of a non-metal or metalloid to those atoms.", "Electrons between the atoms, as in an electride, count as an atom's unless the density has a maximum there.", "The values leave out spin–orbit coupling.", "The remaining notes are on the crystal's structure and ground state.", "r²SCAN puts the magnetic metals Cr, Fe and Co too low in energy beside many of their compounds, so one that has been made can seem unstable, most of all where that element is among its competing phases.", "r²SCAN can give a metal moments that are too large, or that the real one lacks, and can choose the wrong order."], "structure": {"cell": {"a": 10.785, "b": 3.631, "c": 5.723, "beta": 108.55}, "sites": [["Co", "4i", 0.1166, 0, 0.6753], ["Ni", "2a", 0, 0, 0], ["Ni", "4i", 0.2259, 0, 0.3313], ["Ni", "4i", 0.328, 0, -0.0006], ["Pt", "4i", 0.4433, 0, 0.6728]], "relaxed_in": "r²SCAN", "starting_structure": "a calculated one from the Alexandria database"}, "values": {"mean_charges_e": {"Co": 0.41, "Ni": 0.11, "Pt": -0.68}, "charges_of_unlike_sites_e": {"Ni1": 0.2, "Ni2": 0.12, "Ni3": 0.05}, "mean_basin_volumes_Å3": {"Co": 10.2, "Ni": 10.6, "Pt": 16.6}}, "ground_state": {"method": "r²SCAN", "program": "our DFT code", "energy_above_hull_meV_per_atom": 33, "magnetic_order": "ferromagnetic"}, "run_times": {"this_property": ["Our DFT code, r²SCAN single point with Bader charges (9 atoms, 972 k-points, spin-polarised): 89 s on 16 vCPUs (AMD EPYC)."]}}